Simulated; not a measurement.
{"formula": "Sc5Ge2Se2", "space_group": "Cmce", "property": "orbital make-up of the electronic states", "method": {"name": "r²SCAN, with Löwdin's projections of the states", "program": "our DFT code", "known_error": "In our tests on 61 crystals, our DFT code and VASP agreed within 0.05 eV on a centre and 1 point on a share nine times in ten, but another choice of orbitals often changes a share by 10 to 60% of itself, and typically moves a centre by 0.1 eV, or by 0.3 for an early metal's d and 0.7 for a metal's p."}, "notes": ["Our DFT code projects the states on free atoms' orbitals, made orthogonal by Löwdin's method, and our own script averages over energy, so counts and shares are approximate.", "A shell's centre is the mean energy of the middle 80% of its filled states, over all its element's atoms, and its marks are the means around their 10% and 90% points. Its count includes its share of the bonds, so a formally empty shell has one too.", "Energies are from the Fermi level, and states are counted down to −17 eV. A shell may have gaps between its marks, so its centre is a mean and needn't be a level. Weight in a distant band can pull a mark far out, and the centre too.", "Densities of states are of both spins, and are converged to about 5%, except beside narrow peaks and in dips. Those at the Fermi level are averaged over about 0.1 eV, so beside a steep edge they take in its tail.", "The rest of the states lies in shells that aren't named, such as most elements' outer s, or in no orbital, as between the atoms. Most metals' empty p shells aren't projected on, so their neighbours' counts and shares take in part of that weight.", "The d shell of Sc is wide enough to take in part of the neighbours' states, so its weight in the filled states and at the Fermi level can be too high.", "These states are calculated without spin–orbit coupling, which would split Se 4p."], "caution": "The crystal's structure or ground state is in some doubt; see the notes after the results.", "values": {"filled_shells": {"Sc 3d": {"electrons_per_atom": 2.0, "centre_eV": -2.26, "lower_mark_eV": -6.8, "upper_mark_eV": -0.2}, "Ge 4s": {"electrons_per_atom": 1.4, "centre_eV": -9.11, "lower_mark_eV": -10.3, "upper_mark_eV": -6.8}, "Ge 4p": {"electrons_per_atom": 3.3, "centre_eV": -2.85, "lower_mark_eV": -5.3, "upper_mark_eV": -1.6}, "Se 4p": {"electrons_per_atom": 4.7, "centre_eV": -5.06, "lower_mark_eV": -6.1, "upper_mark_eV": -3.6}}, "states_at_the_fermi_level_per_eV_per_atom": 0.59, "mean_states_per_eV_per_atom_in_ranges_from_the_fermi_level": {"−1.5 to 0 eV": 0.37, "−0.3 to 0 eV": 0.52, "0 to 0.3 eV": 0.63, "0 to 1.5 eV": 0.78}, "shares_at_the_fermi_level_percent": {"Sc 3d": 87, "Ge 4p": 3, "Se 4p": 1, "the rest": 8}, "states_at_the_fermi_level_per_eV_per_atom_of_its_element": {"Sc 3d": 0.92, "Ge 4s": 0.005, "Ge 4p": 0.075, "Se 4p": 0.034}}, "structure": {"cell": {"a": 13.629, "b": 7.232, "c": 7.224}, "sites": [["Sc", "4a", 0, 0, 0], ["Sc", "16g", 0.133, 0.1638, 0.3361], ["Ge", "8f", 0, 0.1367, 0.6354], ["Se", "8d", 0.2027, 0, 0]], "relaxed_in": "r²SCAN", "starting_structure": "a calculated one from the Alexandria database"}, "ground_state": {"method": "r²SCAN", "program": "our DFT code", "energy_above_hull_meV_per_atom": 75, "magnetic_order": "ferromagnetic"}, "notes_on_the_results": {"notes": ["Within 1.5 eV of the Fermi level the density of states, per eV and atom and averaged over about 0.1 eV, is highest (0.93) at the upper end of that range. Unaveraged, it is under 0.002, as in a gap or a very light band, from about −1.78 to −1.18 eV.", "The remaining notes are on the crystal's structure and ground state.", "DFT often gives a metal weak moments that the real one lacks, so this one's may not be real."]}, "run_times": {"this_property": ["Our DFT code, r²SCAN single point with density of states (18 atoms, 180 k-points, 1,089-point k-mesh for the density of states, spin-polarised): 2.7 min on 16 vCPUs (AMD EPYC)."]}}